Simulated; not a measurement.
{"subject": "A step of wet etching: the Si–N bond of SiF₂–NH in the ring SiF₂NH(SiH₂NH)₃, attacked in water by H₃PO₄, with 3 further water molecules", "context": "The cluster is a free molecule that stands for one site of silicon nitride, with no lattice to hold it. The etchant is met in hot phosphoric acid. Clusters and etchants are crossed systematically, so this needn't be a workable etch, and one step's rate isn't a film's etch rate.", "cluster_smiles": "F[Si:1]1(F)N[SiH2]N[SiH2]N[SiH2][NH:2]1", "etchant_smiles": "[OH:3]P(O)(O)=O", "numbered_atoms": "1 is the centre, 2 leaves it, and 3 or an atom like it attacks. Protons on N, O, S and halogens are free to move, so the names are of the starting forms.", "total_charge": 0, "method": {"search": "A learned potential (OrbMol-v2), with a correction for the solvent that we fitted to DFT, searched at random for the complexes, intermediates and saddles, with protons passing directly or by way of the other molecules. It kept only paths on which the named etchant breaks the named bond, though a water may bind the centre too, and which leave the cluster's other bonds whole. So an attack by another of the molecules, on another bond or on a capping group may be faster. Most of that search ran on a quicker network that we taught to copy the potential, which then refined the lowest. All structures are closed shells, so no path by way of radicals, or of the solid's own electrons and holes, was searched.", "structures_and_vibrations": "B3LYP-D4 in PySCF, in a C-PCM continuum of water with SMD's radii (but at least 2 Å for metals), then converged the lowest candidates, followed each saddle downhill to both its ends by relaxations in short steps, and gave the vibrations, by differences of its forces. Its basis is def2-SVP on H to F, and def2-TZVP on heavier atoms without the main groups' f functions, with diffuse functions on N, chalcogens and halogens. Every structure, vibration and energy here is from DFT or beyond. ", "energies": "Final energies are single points by PySCF, in the def2-TZVPD basis with density fitting, in SMD's continuum of water at 25 °C, with SMD18's radii for Br and I and at least 2 Å for each metal. Elements past Kr have def2's scalar-relativistic core potentials, and there is no other relativity, no spin–orbit coupling and no counterpoise correction. The second continuum is C-PCM, with 1.2 times the van der Waals radii (1.32 Å for H, and at least 2.4 Å for metals) and no surface tensions. The values in a vacuum are on the same structures. There most ions with two or more negative charges don't bind their last electrons, which only the basis holds in. CCSD(T) is a composite estimate of its basis limit in a vacuum, with ωB97M-V's solvation energy added: Hartree–Fock in quadruple zeta, MP2's correlation extrapolated from triple and quadruple zeta (both by PySCF), and Psi4's DLPNO-CCSD(T) less its local MP2 in triple zeta, with its normal cut-offs, but for a tight one on pairs and looser ones on triples. The bases are jun-cc-pV(n+d)Z for H, B to F and Al to Cl, cc-pwCVnZ for the d block, and aug-cc-pwCVnZ less its highest diffuse shell for the heavier p block, with core potentials from Cu on. The d block's outer cores and the heavier p block's d shells are correlated, and other cores are frozen. On 14 small reactions of ours, the local approximation was 0.014 eV (0.6% of their mean size) from canonical CCSD(T) on average, and at most 0.04 eV (3%), and bound every complex a little too weakly.", "charges_and_bond_orders": "Charges, Wiberg's bond orders (both in intrinsic atomic orbitals) and frontier levels are ωB97M-V's in SMD. Atoms are numbered by their lines in that point's own structure, and angles are in degrees.", "free_energies": "A free energy adds to each method's energy the zero-point and thermal terms of a rigid rotor and harmonic oscillator, with Grimme's free-rotor entropy for soft modes, at 1 mol/L. Each state is the lowest arrangement that was found for it, with no symmetry number or entropy of conformers, so values are for one bond. Changes of conformer and of hydrogen bonds, the moves of protons away from an intermediate's centre or within the reactants' and products' complexes, and a metal's uptake of water are all taken to be fast.", "barriers_and_rates": "The barrier is the largest rise in free energy along the path, from the separate reactants, their complex, or any intermediate that is reached before that rise's top. B3LYP-D4, with estimated thermal terms, judges which minima off the path are so reached. But where such a minimum seemed deep enough to raise the barrier, and its way in lay within about 30 kJ/mol of that top, ωB97M-V at 25 °C settles it for all methods. Every method's barrier is along the path that is lowest by ωB97M-V, which needn't be its own lowest. Rates are Eyring's, with no tunnelling or recrossing. The continuum is that of pure water at 25 °C at every temperature, which is a rough stand-in for a hot or concentrated bath, and its own entropy is counted in the energy. Bringing molecules together costs a gas's entropy here, so a barrier from the separate reactants probably grows too fast with temperature, by roughly 15 kJ/mol in 100 K, and these rates give no reliable activation energy."}, "known_errors": "These calculations missed their check against measurements, in every method. On 31 measured rates of molecules in water, ωB97M-V's barriers are 13 kJ/mol (17%) off on average, which is over a hundredfold in rate. It orders 49 of 53 clearly different pairs of molecules' rates rightly, but its differences are about as far off as the measured ones are large. Against 19 etch rates of Si, Ge and their compounds, each taken as one site's barrier, it's 27 kJ/mol (30%) off, and orders only 16 of 21 clear pairs rightly, so it doesn't predict selectivities. Its 22 activation energies are 30 kJ/mol (51%) too low on average. No molecule tested an oxidation, fluoride's attack on Si, or any bond of Si or Ge but Si–O, and nothing tested HfO₂, ZrO₂, a low-k film or any III–V compound but AlN. For Si–N bonds, ωB97M-V's barriers are 38 kJ/mol (40%) too low on average against six etch rates of silicon nitride, and they wrongly make it faster than silica in dilute HF. In our own tests, three new searches in place of the one, with an earlier and less thorough way of following them up, moved 102 barriers by 4 kJ/mol (6%) on average, 13 of them by over 10, and by at most 26. Converging and vibrating the structures again in a triple-zeta basis on every atom moved 21 smaller cases' barriers by 1.2 kJ/mol (1.4%) on average, and by at most 4. The forces leave out the grid's response. Adding it, on a finer grid, moved 34 structures' free energies by 0.3 kJ/mol on average (0.4% of a typical barrier), and by at most 3.", "separate_reactants": {"about": "The zero of every level is the cluster alone at 1 mol/L, and the etchant together with its waters at 1 mol/L, each in the continuum.", "cluster": {"centre": "Si2", "centre's_charge": 1.96, "centre's_neighbours": [{"atoms": "Si2–N10", "group": "NH(Si), which leaves", "length_ang": 1.69, "bond_order": 0.81, "charge": -1.21, "hydrogen_bonds_accepted": 0}, {"atoms": "Si2–F1", "group": "F", "length_ang": 1.61, "bond_order": 0.64, "charge": -0.58, "hydrogen_bonds_accepted": 0, "angle_from_the_leaving_atom": 113}, {"atoms": "Si2–F3", "group": "F", "length_ang": 1.614, "bond_order": 0.61, "charge": -0.58, "hydrogen_bonds_accepted": 0, "angle_from_the_leaving_atom": 106}, {"atoms": "Si2–N4", "group": "NH(Si)", "length_ang": 1.686, "bond_order": 0.83, "charge": -1.21, "hydrogen_bonds_accepted": 0, "angle_from_the_leaving_atom": 114}], "highest_filled_eV": -9.672, "lowest_empty_eV": 0.841}, "etchant_with_its_waters": {"molecules": "H₃PO₄ + 3 H₂O", "highest_filled_eV": -11.023, "imaginary_modes_counted_as_real_per_cm": ["14i"]}}, "mechanism": "associative: the centre takes a new group, and the bond breaks afterwards", "lowest_path_found": [{"point": "the reactants' complex", "molecules": "Si₄H₁₀N₄F₂ + H₃PO₄ + 3 H₂O", "free_energy_at_25_C_kJ_per_mol": {"ωB97M-V": 29.3, "PBE0-D3(BJ)": 16.5, "r²SCAN-D4": 18.8, "LC-ωPBE-D3(BJ)": 23.2, "ωB97M-V in C-PCM": 29.7}, "energy_without_thermal_terms_by_ωB97M-V_kJ_per_mol": -38.1, "centre": "Si2", "centre's_charge": 1.96, "centre's_neighbours": [{"atoms": "Si2–N10", "group": "NH(Si), which leaves", "length_ang": 1.704, "bond_order": 0.8, "charge": -1.2, "hydrogen_bonds_accepted": 1}, {"atoms": "Si2–F1", "group": "F", "length_ang": 1.611, "bond_order": 0.63, "charge": -0.58, "hydrogen_bonds_accepted": 0, "angle_from_the_leaving_atom": 111}, {"atoms": "Si2–F3", "group": "F", "length_ang": 1.608, "bond_order": 0.64, "charge": -0.58, "hydrogen_bonds_accepted": 0, "angle_from_the_leaving_atom": 106}, {"atoms": "Si2–N4", "group": "NH(Si)", "length_ang": 1.682, "bond_order": 0.82, "charge": -1.21, "hydrogen_bonds_accepted": 0, "angle_from_the_leaving_atom": 116}]}, {"point": "saddle 1", "what": "Between the two ends of its descents, Si2–O15 forms and H30 moves from O13 to N4.", "unstable_mode_per_cm": "127i", "that_mode_mostly_changes": ["Si2–O15"], "free_energy_at_25_C_kJ_per_mol": {"ωB97M-V": 49.3, "PBE0-D3(BJ)": 47.3, "r²SCAN-D4": 45.7, "LC-ωPBE-D3(BJ)": 45.7, "ωB97M-V in C-PCM": 51.7}, "energy_without_thermal_terms_by_ωB97M-V_kJ_per_mol": -18.6, "centre": "Si2", "centre's_charge": 1.92, "centre's_neighbours": [{"atoms": "Si2–N10", "group": "NH(Si), which leaves", "length_ang": 1.693, "bond_order": 0.83, "charge": -1.19, "hydrogen_bonds_accepted": 0}, {"atoms": "Si2–F1", "group": "F", "length_ang": 1.648, "bond_order": 0.57, "charge": -0.61, "hydrogen_bonds_accepted": 0, "angle_from_the_leaving_atom": 99}, {"atoms": "Si2–F3", "group": "F", "length_ang": 1.614, "bond_order": 0.63, "charge": -0.58, "hydrogen_bonds_accepted": 0, "angle_from_the_leaving_atom": 123}, {"atoms": "Si2–N4", "group": "NH(Si)", "length_ang": 1.741, "bond_order": 0.72, "charge": -1.17, "hydrogen_bonds_accepted": 1, "angle_from_the_leaving_atom": 119}, {"atoms": "Si2–O15", "group": "O(P)", "length_ang": 2.358, "bond_order": 0.17, "charge": -1.0, "hydrogen_bonds_accepted": 0, "angle_from_the_leaving_atom": 79}], "other_changing_bonds": [{"atoms": "O13–H30", "length_ang": 1.031, "bond_order": 0.65}]}, {"point": "intermediate 1", "what": "an adduct", "molecules": "Si₄H₁₃PN₄O₄F₂ + 3 H₂O", "free_energy_at_25_C_kJ_per_mol": {"ωB97M-V": -8.0, "PBE0-D3(BJ)": -9.3, "r²SCAN-D4": -10.3, "LC-ωPBE-D3(BJ)": -15.7, "ωB97M-V in C-PCM": -5.0}, "energy_without_thermal_terms_by_ωB97M-V_kJ_per_mol": -85.6, "note": "It's the same molecule as intermediate 2, but for its conformer and any protons away from the centre, with a like group named as the one that leaves. So no saddle need be crossed between them.", "centre": "Si2", "centre's_charge": 1.9, "centre's_neighbours": [{"atoms": "Si2–N10", "group": "NH(Si), which leaves", "length_ang": 1.709, "bond_order": 0.81, "charge": -1.18, "hydrogen_bonds_accepted": 0}, {"atoms": "Si2–F1", "group": "F", "length_ang": 1.697, "bond_order": 0.51, "charge": -0.64, "hydrogen_bonds_accepted": 0, "angle_from_the_leaving_atom": 93}, {"atoms": "Si2–F3", "group": "F", "length_ang": 1.637, "bond_order": 0.61, "charge": -0.59, "hydrogen_bonds_accepted": 0, "angle_from_the_leaving_atom": 126}, {"atoms": "Si2–N4", "group": "NH₂(Si)", "length_ang": 1.863, "bond_order": 0.53, "charge": -0.95, "hydrogen_bonds_accepted": 0, "angle_from_the_leaving_atom": 122}, {"atoms": "Si2–O15", "group": "O(P)", "length_ang": 1.77, "bond_order": 0.5, "charge": -0.98, "hydrogen_bonds_accepted": 0, "angle_from_the_leaving_atom": 89}]}, {"point": "intermediate 2", "what": "an adduct", "molecules": "Si₄H₁₃PN₄O₄F₂ + 3 H₂O", "free_energy_at_25_C_kJ_per_mol": {"ωB97M-V in C-PCM": 1.0}, "energy_without_thermal_terms_by_ωB97M-V_kJ_per_mol": -82.6, "note": "It's the same molecule as intermediate 1, but for its conformer and any protons away from the centre, with a like group named as the one that leaves. So no saddle need be crossed between them.", "centre": "Si2", "centre's_charge": 1.9, "centre's_neighbours": [{"atoms": "Si2–N10", "group": "NH₂(Si), which leaves", "length_ang": 1.858, "bond_order": 0.54, "charge": -0.96, "hydrogen_bonds_accepted": 0}, {"atoms": "Si2–F1", "group": "F", "length_ang": 1.648, "bond_order": 0.59, "charge": -0.57, "hydrogen_bonds_accepted": 1, "angle_from_the_leaving_atom": 112}, {"atoms": "Si2–F3", "group": "F", "length_ang": 1.697, "bond_order": 0.51, "charge": -0.64, "hydrogen_bonds_accepted": 0, "angle_from_the_leaving_atom": 87}, {"atoms": "Si2–N4", "group": "NH(Si)", "length_ang": 1.707, "bond_order": 0.81, "charge": -1.18, "hydrogen_bonds_accepted": 0, "angle_from_the_leaving_atom": 122}, {"atoms": "Si2–O15", "group": "O(P)", "length_ang": 1.767, "bond_order": 0.51, "charge": -0.98, "hydrogen_bonds_accepted": 0, "angle_from_the_leaving_atom": 90}]}, {"point": "saddle 2", "what": "Between the two ends of its descents, Si2–N10 breaks.", "unstable_mode_per_cm": "102i", "that_mode_mostly_changes": ["Si2–N10"], "free_energy_at_25_C_kJ_per_mol": {"ωB97M-V": 27.0, "PBE0-D3(BJ)": 24.1, "r²SCAN-D4": 19.9, "LC-ωPBE-D3(BJ)": 24.8, "ωB97M-V in C-PCM": 28.7}, "energy_without_thermal_terms_by_ωB97M-V_kJ_per_mol": -46.0, "centre": "Si2", "centre's_charge": 1.97, "centre's_neighbours": [{"atoms": "Si2–N10", "group": "NH₂(Si), which leaves", "length_ang": 2.635, "bond_order": 0.14, "charge": -1.01, "hydrogen_bonds_accepted": 0}, {"atoms": "Si2–F1", "group": "F", "length_ang": 1.6, "bond_order": 0.65, "charge": -0.57, "hydrogen_bonds_accepted": 0, "angle_from_the_leaving_atom": 78}, {"atoms": "Si2–F3", "group": "F", "length_ang": 1.625, "bond_order": 0.6, "charge": -0.59, "hydrogen_bonds_accepted": 0, "angle_from_the_leaving_atom": 175}, {"atoms": "Si2–N4", "group": "NH(Si)", "length_ang": 1.688, "bond_order": 0.83, "charge": -1.19, "hydrogen_bonds_accepted": 0, "angle_from_the_leaving_atom": 83}, {"atoms": "Si2–O15", "group": "O(P)", "length_ang": 1.632, "bond_order": 0.68, "charge": -0.97, "hydrogen_bonds_accepted": 0, "angle_from_the_leaving_atom": 77}]}, {"point": "the products' complex", "molecules": "Si₄H₁₅PN₄O₅F₂ + 2 H₂O", "free_energy_at_25_C_kJ_per_mol": {"ωB97M-V": -36.1, "PBE0-D3(BJ)": -38.7, "r²SCAN-D4": -43.1, "LC-ωPBE-D3(BJ)": -42.4, "ωB97M-V in C-PCM": -26.0}, "energy_without_thermal_terms_by_ωB97M-V_kJ_per_mol": -121.4, "centre": "Si2", "centre's_charge": 1.96, "centre's_neighbours": [{"atoms": "Si2–N10", "group": "NH₃(Si), which leaves", "length_ang": 3.973, "bond_order": 0, "charge": -0.8, "hydrogen_bonds_accepted": 0}, {"atoms": "Si2–F1", "group": "F", "length_ang": 1.636, "bond_order": 0.59, "charge": -0.6, "hydrogen_bonds_accepted": 0}, {"atoms": "Si2–F3", "group": "F", "length_ang": 1.682, "bond_order": 0.54, "charge": -0.63, "hydrogen_bonds_accepted": 0}, {"atoms": "Si2–N4", "group": "NH₂(Si)", "length_ang": 1.963, "bond_order": 0.44, "charge": -0.94, "hydrogen_bonds_accepted": 0}, {"atoms": "Si2–O14", "group": "O(P)", "length_ang": 1.656, "bond_order": 0.67, "charge": -0.99, "hydrogen_bonds_accepted": 0}, {"atoms": "Si2–O16", "group": "OH", "length_ang": 1.663, "bond_order": 0.71, "charge": -0.89, "hydrogen_bonds_accepted": 1}], "imaginary_modes_counted_as_real_per_cm": ["4i"]}], "barrier": {"at_25_C_kJ_per_mol": {"ωB97M-V": 49.3, "PBE0-D3(BJ)": 47.3, "r²SCAN-D4": 45.7, "LC-ωPBE-D3(BJ)": 45.7, "ωB97M-V in C-PCM": 51.7}, "range_over_the_methods_kJ_per_mol": 6.0, "that_range_as_percent_of_ωB97M-V's_barrier": 12, "by_ωB97M-V_it_runs": "from the separate reactants to saddle 1", "its_parts_by_ωB97M-V_kJ_per_mol": {"energy_in_a_vacuum": -84.7, "the_continuum": 66.1, "zero_point_energy": 8.0, "thermal_enthalpy": -2.5, "minus_T_times_entropy": 62.4}, "the_same_rise_by_the_structures'_B3LYP-D4_kJ_per_mol": 50.3}, "rates": [{"celsius": 25, "barrier_by_ωB97M-V_kJ_per_mol": 49.3, "log10_of_the_rate_per_second_with_1_mol_per_L_of_etchant": {"ωB97M-V": 4.2, "PBE0-D3(BJ)": 4.5, "r²SCAN-D4": 4.8, "LC-ωPBE-D3(BJ)": 4.8, "ωB97M-V in C-PCM": 3.7}, "log10_of_the_dilute_rate_constant_from_the_separate_reactants_by_ωB97M-V_L_per_mol_s": 4.2}, {"celsius": 80, "barrier_by_ωB97M-V_kJ_per_mol": 61.1, "log10_of_the_rate_per_second_with_1_mol_per_L_of_etchant": {"ωB97M-V": 3.8, "PBE0-D3(BJ)": 4.1, "r²SCAN-D4": 4.4, "LC-ωPBE-D3(BJ)": 4.4, "ωB97M-V in C-PCM": 3.5}}, {"celsius": 160, "barrier_by_ωB97M-V_kJ_per_mol": 78.3, "log10_of_the_rate_per_second_with_1_mol_per_L_of_etchant": {"ωB97M-V": 3.5, "PBE0-D3(BJ)": 3.7, "r²SCAN-D4": 4.0, "LC-ωPBE-D3(BJ)": 3.9, "ωB97M-V in C-PCM": 3.2}}], "another_path": {"mechanism": "associative: the centre takes a new group, and the bond breaks afterwards", "points": ["the reactants' complex", {"point": "saddle 3", "what": "Between the two ends of its descents, Si2–O15 forms and H31 moves from O14 to N10.", "unstable_mode_per_cm": "110i", "that_mode_mostly_changes": ["Si2–O15"], "free_energy_at_25_C_kJ_per_mol": {"ωB97M-V": 51.1, "PBE0-D3(BJ)": 42.8, "r²SCAN-D4": 41.6, "LC-ωPBE-D3(BJ)": 43.0, "ωB97M-V in C-PCM": 46.0}, "energy_without_thermal_terms_by_ωB97M-V_kJ_per_mol": -22.2, "centre": "Si2", "centre's_charge": 1.92, "centre's_neighbours": [{"atoms": "Si2–N10", "group": "NH(Si), which leaves", "length_ang": 1.738, "bond_order": 0.72, "charge": -1.18, "hydrogen_bonds_accepted": 1}, {"atoms": "Si2–F1", "group": "F", "length_ang": 1.613, "bond_order": 0.64, "charge": -0.57, "hydrogen_bonds_accepted": 0, "angle_from_the_leaving_atom": 113}, {"atoms": "Si2–F3", "group": "F", "length_ang": 1.651, "bond_order": 0.57, "charge": -0.61, "hydrogen_bonds_accepted": 0, "angle_from_the_leaving_atom": 101}, {"atoms": "Si2–N4", "group": "NH(Si)", "length_ang": 1.701, "bond_order": 0.81, "charge": -1.18, "hydrogen_bonds_accepted": 0, "angle_from_the_leaving_atom": 118}, {"atoms": "Si2–O15", "group": "O(P)", "length_ang": 2.298, "bond_order": 0.19, "charge": -0.99, "hydrogen_bonds_accepted": 1, "angle_from_the_leaving_atom": 88}], "other_changing_bonds": [{"atoms": "O14–H31", "length_ang": 1.022, "bond_order": 0.67}]}, "intermediate 2", "saddle 2", "the products' complex"], "barrier_at_25_C_kJ_per_mol": {"ωB97M-V": 51.1, "PBE0-D3(BJ)": 42.8, "r²SCAN-D4": 41.6, "LC-ωPBE-D3(BJ)": 43.0, "ωB97M-V in C-PCM": 46.0}}, "a_third_path": {"mechanism": "associative: the centre takes a new group, and the bond breaks afterwards", "points": ["the reactants' complex", {"point": "saddle 4", "what": "Between the two ends of its descents, Si2–O15 forms.", "unstable_mode_per_cm": "113i", "that_mode_mostly_changes": ["Si2–O15"], "free_energy_at_25_C_kJ_per_mol": {"ωB97M-V": 61.1, "PBE0-D3(BJ)": 51.5, "r²SCAN-D4": 49.2, "LC-ωPBE-D3(BJ)": 53.7, "ωB97M-V in C-PCM": 67.4}, "energy_without_thermal_terms_by_ωB97M-V_kJ_per_mol": -20.0, "centre": "Si2", "centre's_charge": 1.92, "centre's_neighbours": [{"atoms": "Si2–N10", "group": "NH(Si), which leaves", "length_ang": 1.728, "bond_order": 0.74, "charge": -1.18, "hydrogen_bonds_accepted": 1}, {"atoms": "Si2–F1", "group": "F", "length_ang": 1.645, "bond_order": 0.58, "charge": -0.61, "hydrogen_bonds_accepted": 0, "angle_from_the_leaving_atom": 103}, {"atoms": "Si2–F3", "group": "F", "length_ang": 1.621, "bond_order": 0.62, "charge": -0.56, "hydrogen_bonds_accepted": 1, "angle_from_the_leaving_atom": 112}, {"atoms": "Si2–N4", "group": "NH(Si)", "length_ang": 1.697, "bond_order": 0.82, "charge": -1.18, "hydrogen_bonds_accepted": 0, "angle_from_the_leaving_atom": 118}, {"atoms": "Si2–O15", "group": "O(P)", "length_ang": 2.383, "bond_order": 0.17, "charge": -1.01, "hydrogen_bonds_accepted": 1, "angle_from_the_leaving_atom": 89}]}, {"point": "intermediate 3", "what": "an adduct", "molecules": "Si₄H₁₃PN₄O₄F₂ + 3 H₂O", "free_energy_at_25_C_kJ_per_mol": {"ωB97M-V": 18.4, "PBE0-D3(BJ)": 18.1, "r²SCAN-D4": 17.7, "LC-ωPBE-D3(BJ)": 9.5, "ωB97M-V in C-PCM": 25.7}, "energy_without_thermal_terms_by_ωB97M-V_kJ_per_mol": -59.9, "centre": "Si2", "centre's_charge": 1.87, "centre's_neighbours": [{"atoms": "Si2–N10", "group": "NH(Si), which leaves", "length_ang": 1.74, "bond_order": 0.73, "charge": -1.17, "hydrogen_bonds_accepted": 1}, {"atoms": "Si2–F1", "group": "F", "length_ang": 1.655, "bond_order": 0.57, "charge": -0.59, "hydrogen_bonds_accepted": 0, "angle_from_the_leaving_atom": 118}, {"atoms": "Si2–F3", "group": "F", "length_ang": 1.696, "bond_order": 0.51, "charge": -0.65, "hydrogen_bonds_accepted": 0, "angle_from_the_leaving_atom": 92}, {"atoms": "Si2–N4", "group": "NH(Si)", "length_ang": 1.731, "bond_order": 0.73, "charge": -1.18, "hydrogen_bonds_accepted": 0, "angle_from_the_leaving_atom": 124}, {"atoms": "Si2–O15", "group": "O(P)", "length_ang": 1.846, "bond_order": 0.43, "charge": -0.97, "hydrogen_bonds_accepted": 0, "angle_from_the_leaving_atom": 88}]}, {"point": "saddle 5", "what": "Between the two ends of its descents, H28 moves from O16 to N10.", "unstable_mode_per_cm": "557i", "that_mode_mostly_changes": ["N10–H28", "O16–H28"], "free_energy_at_25_C_kJ_per_mol": {"ωB97M-V": 43.2, "PBE0-D3(BJ)": 30.8, "r²SCAN-D4": 29.9, "LC-ωPBE-D3(BJ)": 28.5, "ωB97M-V in C-PCM": 53.5}, "energy_without_thermal_terms_by_ωB97M-V_kJ_per_mol": -35.7, "centre": "Si2", "centre's_charge": 1.89, "centre's_neighbours": [{"atoms": "Si2–N10", "group": "NH(Si), which leaves", "length_ang": 1.792, "bond_order": 0.63, "charge": -1.11, "hydrogen_bonds_accepted": 1}, {"atoms": "Si2–F1", "group": "F", "length_ang": 1.646, "bond_order": 0.6, "charge": -0.59, "hydrogen_bonds_accepted": 0, "angle_from_the_leaving_atom": 114}, {"atoms": "Si2–F3", "group": "F", "length_ang": 1.709, "bond_order": 0.5, "charge": -0.65, "hydrogen_bonds_accepted": 0, "angle_from_the_leaving_atom": 91}, {"atoms": "Si2–N4", "group": "NH(Si)", "length_ang": 1.737, "bond_order": 0.74, "charge": -1.17, "hydrogen_bonds_accepted": 0, "angle_from_the_leaving_atom": 119}, {"atoms": "Si2–O15", "group": "O(P)", "length_ang": 1.776, "bond_order": 0.49, "charge": -0.99, "hydrogen_bonds_accepted": 0, "angle_from_the_leaving_atom": 93}], "other_changing_bonds": [{"atoms": "N10–H28", "length_ang": 1.393, "bond_order": 0.34}, {"atoms": "O16–H28", "length_ang": 1.143, "bond_order": 0.5}]}, "intermediate 2", "saddle 2", "the products' complex"], "barrier_at_25_C_kJ_per_mol": {"ωB97M-V": 61.1, "PBE0-D3(BJ)": 51.5, "r²SCAN-D4": 49.2, "LC-ωPBE-D3(BJ)": 53.7, "ωB97M-V in C-PCM": 67.4}}, "net_reaction": {"about": "That bond's reaction with the neutral reagent, between separate molecules in the continuum with no explicit water, each at 1 mol/L but for water, which is pure. The form of N[SiH2]N[SiH2]N[SiH2]N[Si](F)(F)OP(=O)(O)O that is used has NH₃(Si) and O(P) in place of the named form's NH₂(Si) and OH(P), since none was found that is clearly lower by ωB97M-V. Against eight measured equilibria, ωB97M-V's net reactions are 28 kJ/mol (109%) too favourable for the four in which HF replaces a borate's OH, and 6 (47%) off on average for the rest.", "smiles": "F[Si]1(F)N[SiH2]N[SiH2]N[SiH2]N1 + O=P(O)(O)O >> N[SiH2]N[SiH2]N[SiH2]N[Si](F)(F)OP(=O)(O)O", "free_energy_at_25_C_kJ_per_mol": {"ωB97M-V": -36.3, "PBE0-D3(BJ)": -43.5, "r²SCAN-D4": -45.7, "LC-ωPBE-D3(BJ)": -42.4, "CCSD(T)": -35.4, "ωB97M-V in C-PCM": -28.7}, "energy_without_thermal_terms_by_ωB97M-V_kJ_per_mol": -99.2}, "other_saddles_or_held_points": {"about": "These are the structures' own B3LYP-D4 energies, with no thermal terms, above the reactants' complex. None is on the paths above.", "list": [{"between": ["the products' complex", "an adduct"], "is_a_saddle": true, "energy_kJ_per_mol": -11.6, "changing_bonds_ang": ["Si–N 3.08"]}, {"between": ["an adduct", "an adduct"], "is_a_saddle": true, "energy_kJ_per_mol": -10.6, "changing_bonds_ang": ["O–H 1.18", "O–H 1.25"]}, {"between": ["intermediate 2", "an adduct"], "is_a_saddle": true, "energy_kJ_per_mol": -9.5, "changing_bonds_ang": ["Si–O 2.70"]}, {"between": ["an adduct", "an adduct"], "is_a_saddle": true, "energy_kJ_per_mol": 6.7, "changing_bonds_ang": ["Si–O 2.93"]}, {"between": ["intermediate 1", "an adduct"], "is_a_saddle": true, "energy_kJ_per_mol": 10.8, "changing_bonds_ang": ["N–H 1.34", "O–H 1.49", "O–H 1.19", "O–H 1.04"]}, {"between": ["the products' complex", "an adduct"], "is_a_saddle": true, "energy_kJ_per_mol": 11.0, "changing_bonds_ang": ["Si–N 3.12"]}, {"between": ["the products' complex", "an adduct"], "is_a_saddle": true, "energy_kJ_per_mol": 13.0, "changing_bonds_ang": ["Si–N 2.74", "O–H 1.52", "O–H 1.03"]}, {"between": ["an adduct", "an adduct"], "is_a_saddle": true, "energy_kJ_per_mol": 15.8, "changing_bonds_ang": ["Si–O 2.98"]}, {"between": ["the products' complex", "an adduct"], "is_a_saddle": true, "energy_kJ_per_mol": 18.7, "changing_bonds_ang": ["Si–N 2.81"]}]}, "starts_in_the_search": 9569, "series": ["SiF₂ in a ring of NH and SiH₂, in which what changes is the ring's size", "SiF₂–NH in the ring SiF₂NH(SiH₂NH)₃ with each etchant"], "structures_ang": {"the separate cluster": ["F -1.476 -1.004 3.142", "Si -0.852 -0.326 1.822", "F -0.128 0.993 2.407", "N -2.122 0.031 0.770", "Si -1.997 0.249 -0.961", "N -0.626 1.196 -1.399", "Si 0.974 0.657 -1.783", "N 2.037 0.453 -0.430", "Si 2.022 -0.828 0.722", "N 0.377 -1.250 1.121", "H -3.028 0.258 1.185", "H -1.827 -1.055 -1.640", "H -3.265 0.894 -1.367", "H -0.692 2.186 -1.148", "H 1.612 1.648 -2.679", "H 0.802 -0.659 -2.440", "H 2.698 1.211 -0.256", "H 2.790 -0.371 1.902", "H 2.599 -2.091 0.201", "H 0.103 -2.193 0.833"], "the reactants' complex": ["F -1.660 -0.153 -3.962", "Si -0.498 0.154 -2.889", "F 0.845 0.169 -3.772", "N -0.473 -1.107 -1.776", "Si -1.709 -2.136 -1.142", "N -2.162 -1.583 0.462", "Si -2.894 -0.013 0.770", "N -1.777 1.222 0.346", "Si -1.776 2.289 -0.997", "N -0.663 1.719 -2.237", "O 0.118 -1.560 2.024", "P 1.409 -0.908 1.402", "O 2.525 -1.179 2.462", "O 1.116 0.631 1.364", "O 1.786 -1.474 0.076", "O 1.907 1.930 -0.671", "O 2.245 -0.154 4.824", "O 3.414 -0.115 -1.646", "H 0.403 -1.161 -1.228", "H -2.848 -2.076 -2.086", "H -1.225 -3.523 -0.982", "H -2.606 -2.329 1.011", "H -3.234 -0.010 2.211", "H -4.109 0.207 -0.050", "H -0.880 1.161 0.841", "H -3.166 2.355 -1.503", "H -1.293 3.642 -0.645", "H -0.406 2.463 -2.896", "H -0.705 -1.558 1.435", "H 2.395 -0.768 3.384", "H 1.119 1.945 -1.253", "H 2.533 1.296 -1.107", "H 1.465 1.161 0.542", "H 2.100 0.805 4.776", "H 1.455 -0.502 5.269", "H 4.333 -0.145 -1.342", "H 2.915 -0.694 -1.020"], "saddle 1": ["F 3.384 -2.713 0.462", "Si 2.392 -1.406 0.610", "F 3.576 -0.309 0.658", "N 1.593 -1.396 -0.936", "Si 0.222 -2.471 -1.269", "N -1.260 -1.854 -0.676", "Si -1.921 -1.987 0.923", "N -1.247 -0.917 2.097", "Si 0.229 -1.203 2.946", "N 1.518 -1.875 1.982", "O 1.791 2.830 0.194", "P 0.766 1.650 0.177", "O 0.672 1.076 -1.292", "O -0.604 2.314 0.505", "O 1.207 0.572 1.104", "O 1.233 4.956 -1.179", "O -2.761 1.149 -0.183", "O -1.781 1.004 -2.707", "H 2.288 -1.471 -1.689", "H 0.192 -2.589 -2.743", "H 0.448 -3.785 -0.625", "H -1.665 -1.101 -1.236", "H -3.380 -1.771 0.823", "H -1.610 -3.356 1.398", "H -1.469 0.069 1.952", "H 0.590 0.018 3.695", "H 0.002 -2.297 3.929", "H 1.795 -2.805 2.302", "H 1.551 3.655 -0.351", "H 1.031 0.110 -1.280", "H -1.476 1.816 0.262", "H 0.378 5.334 -0.918", "H 1.135 4.752 -2.124", "H -3.521 1.746 -0.103", "H -2.592 1.056 -1.155", "H -1.832 0.182 -3.218", "H -0.875 1.018 -2.334"], "intermediate 1": ["F 2.579 -2.706 -0.650", "Si 1.872 -1.260 -0.112", "F 3.352 -0.564 -0.032", "N 1.121 -1.099 -1.809", "Si -0.497 -1.943 -2.082", "N -1.729 -1.183 -1.202", "Si -2.343 -1.520 0.391", "N -1.501 -0.785 1.701", "Si -0.009 -1.357 2.363", "N 1.049 -2.038 1.167", "O 2.306 2.492 0.317", "P 1.010 1.730 -0.136", "O 0.842 1.817 -1.619", "O -0.141 2.400 0.689", "O 1.108 0.267 0.356", "O -1.683 1.528 -2.619", "O -2.564 1.990 -0.092", "O 2.975 1.926 2.779", "H 1.787 -1.476 -2.498", "H -0.685 -1.827 -3.540", "H -0.277 -3.325 -1.629", "H -2.046 -0.302 -1.620", "H -3.753 -1.077 0.411", "H -2.220 -2.985 0.575", "H -1.685 0.210 1.838", "H 0.591 -0.242 3.132", "H -0.256 -2.492 3.291", "H 1.241 -3.033 1.270", "H 2.581 2.313 1.275", "H 1.007 -0.093 -2.044", "H -1.105 2.216 0.400", "H -1.871 2.156 -3.333", "H -0.743 1.686 -2.357", "H -3.099 2.791 0.013", "H -2.409 1.896 -1.067", "H 2.830 2.661 3.397", "H 2.367 1.228 3.077"], "intermediate 2": ["F -2.731 -0.962 -1.726", "Si -1.174 -1.295 -1.304", "F -1.018 -2.224 -2.716", "N -0.672 -2.586 -0.305", "Si -0.471 -2.652 1.418", "N 0.859 -1.691 1.961", "Si 2.322 -1.450 1.088", "N 2.256 -0.279 -0.200", "Si 1.822 -0.470 -1.827", "N 0.032 -0.103 -2.063", "O -0.796 1.280 2.035", "P -1.343 1.224 0.576", "O -2.839 1.649 0.804", "O -0.610 2.094 -0.401", "O -1.330 -0.253 0.115", "O 1.691 1.764 2.421", "O -4.364 1.268 -1.271", "O 1.823 3.190 0.128", "H -0.501 -3.465 -0.792", "H -1.665 -2.234 2.185", "H -0.218 -4.093 1.678", "H 0.634 -0.982 2.661", "H 2.655 -2.739 0.439", "H 3.380 -1.011 2.021", "H 2.375 0.691 0.102", "H 1.991 -1.862 -2.271", "H 2.479 0.515 -2.707", "H -0.148 -0.053 -3.075", "H 0.207 1.451 2.176", "H -3.444 1.550 -0.004", "H -0.136 0.856 -1.685", "H 1.899 2.345 1.644", "H 1.807 2.323 3.205", "H -4.275 1.960 -1.945", "H -3.906 0.490 -1.642", "H 2.453 2.948 -0.569", "H 0.956 2.805 -0.152"], "saddle 2": ["F 0.986 -0.233 -2.595", "Si 1.145 -0.157 -1.005", "F 2.471 0.776 -0.885", "N 1.629 -1.582 -0.241", "Si 2.534 -1.797 1.224", "N 1.505 -1.362 2.564", "Si -0.152 -1.918 2.723", "N -1.237 -1.132 1.649", "Si -2.005 -1.709 0.213", "N -1.119 -1.476 -1.280", "O 0.194 3.236 -1.066", "P -0.616 2.253 -0.152", "O -0.322 2.683 1.309", "O -2.067 2.194 -0.465", "O 0.042 0.832 -0.318", "O -2.262 0.972 -2.932", "O -0.298 2.777 -3.560", "O 1.521 1.528 2.601", "H 1.128 -2.420 -0.540", "H 3.723 -0.920 1.254", "H 2.936 -3.222 1.261", "H 1.995 -1.343 3.465", "H -0.259 -3.365 2.410", "H -0.500 -1.663 4.140", "H -1.342 -0.128 1.809", "H -3.297 -0.995 0.089", "H -2.188 -3.168 0.385", "H -1.542 -0.807 -1.930", "H 0.034 3.101 -2.070", "H 0.451 2.205 1.809", "H -2.369 1.392 -2.046", "H -0.917 -2.333 -1.799", "H -3.124 1.054 -3.367", "H -1.008 2.088 -3.482", "H 0.449 2.330 -3.988", "H 1.481 0.539 2.550", "H 2.399 1.769 2.266"], "the products' complex": ["F -3.423 0.047 -1.389", "Si -1.875 -0.269 -1.815", "F -2.344 -0.420 -3.423", "N -1.440 0.030 0.076", "Si -1.481 1.697 0.778", "N -0.159 2.616 0.210", "Si 1.255 3.232 0.983", "N 2.677 2.495 0.300", "Si 2.956 0.825 0.146", "N 2.044 0.118 -1.295", "O 0.657 -2.023 -0.305", "P -0.338 -2.856 -1.095", "O -1.198 -3.755 -0.100", "O -1.424 -1.860 -1.717", "O 0.198 -3.734 -2.172", "O -0.756 0.913 -2.157", "O 0.474 -1.790 2.411", "O -2.146 -2.298 1.918", "H -0.509 -0.386 0.227", "H -1.381 1.557 2.243", "H -2.789 2.242 0.366", "H -0.169 2.735 -0.808", "H 1.107 2.899 2.418", "H 1.428 4.688 0.787", "H 3.347 3.127 -0.145", "H 4.366 0.501 -0.124", "H 2.365 0.098 1.280", "H 1.237 0.693 -1.597", "H -1.608 -3.252 0.665", "H -2.632 -2.757 2.619", "H -2.062 -0.580 0.629", "H -0.680 1.134 -3.098", "H 1.608 -0.809 -1.026", "H -1.256 -2.078 2.295", "H 0.630 -1.888 1.438", "H 0.689 -0.864 2.602", "H 2.630 -0.030 -2.126"], "saddle 3": ["F -1.492 -0.638 -1.971", "Si -0.045 -1.185 -1.515", "F 0.098 -2.275 -2.746", "N 0.184 -2.257 -0.214", "Si 0.090 -2.205 1.513", "N 1.427 -1.271 2.183", "Si 3.040 -1.360 1.481", "N 3.213 -0.248 0.178", "Si 2.912 -0.491 -1.496", "N 1.239 -0.076 -1.893", "O 0.755 1.328 2.015", "P -0.085 1.510 0.709", "O -1.139 2.573 1.094", "O 0.803 2.132 -0.428", "O -0.617 0.183 0.241", "O -3.332 -0.296 0.480", "O -4.207 1.527 -1.346", "O -2.554 3.538 -0.739", "H 0.399 -3.198 -0.552", "H -1.172 -1.700 2.082", "H 0.248 -3.624 1.922", "H 1.453 -1.351 3.207", "H 3.299 -2.711 0.936", "H 3.976 -1.025 2.576", "H 3.308 0.731 0.460", "H 3.188 -1.913 -1.792", "H 3.742 0.409 -2.324", "H 1.159 0.256 -2.861", "H 1.044 0.348 2.135", "H -3.191 2.818 -1.017", "H 1.034 1.391 -1.092", "H -2.360 -0.146 0.442", "H -3.582 -0.075 1.389", "H -3.964 0.848 -0.664", "H -5.139 1.737 -1.182", "H -1.711 2.980 0.312", "H -2.021 3.737 -1.525"], "saddle 4": ["F 0.118 -2.002 -2.858", "Si -0.066 -1.020 -1.550", "F -1.602 -0.622 -1.883", "N 0.360 -2.123 -0.332", "Si 0.399 -2.184 1.399", "N 1.653 -1.135 2.040", "Si 3.203 -0.927 1.245", "N 3.137 0.302 0.038", "Si 2.755 0.141 -1.629", "N 1.016 0.281 -1.895", "O 0.579 1.395 2.138", "P -0.445 1.540 0.933", "O -1.595 2.386 1.411", "O 0.308 2.335 -0.223", "O -0.760 0.155 0.404", "O -3.311 -0.696 0.778", "O -3.790 1.790 0.335", "O -3.089 1.811 -2.161", "H 0.657 -3.012 -0.742", "H -0.869 -1.908 2.097", "H 0.766 -3.598 1.677", "H 1.750 -1.242 3.056", "H 3.619 -2.171 0.558", "H 4.157 -0.553 2.312", "H 3.062 1.254 0.404", "H 3.251 -1.184 -2.063", "H 3.357 1.232 -2.424", "H 0.806 0.709 -2.805", "H 1.019 0.486 2.132", "H -2.915 2.122 0.802", "H 0.625 1.679 -0.916", "H -2.341 -0.503 0.702", "H -3.446 -0.985 1.694", "H -3.582 1.857 -0.662", "H -3.769 0.786 0.536", "H -2.516 2.569 -2.358", "H -2.500 1.034 -2.189"], "intermediate 3": ["F -0.397 -0.549 -3.092", "Si 0.268 -1.240 -1.743", "F 0.947 -2.456 -2.711", "N -0.705 -2.372 -0.867", "Si -1.845 -2.161 0.374", "N -1.030 -1.723 1.974", "Si 0.805 -1.761 2.159", "N 1.453 -0.280 1.645", "Si 2.262 0.227 0.192", "N 1.830 -0.684 -1.215", "O -0.360 2.450 -1.772", "P -1.274 1.417 -1.024", "O -1.847 2.046 0.199", "O -2.486 1.071 -2.001", "O -0.493 0.122 -0.755", "O 1.743 1.652 -3.077", "O -1.912 0.809 2.618", "O 0.033 3.586 1.638", "H -0.517 -3.347 -1.104", "H -2.837 -1.096 0.175", "H -2.480 -3.461 0.665", "H -1.432 -2.331 2.704", "H 0.963 -1.975 3.610", "H 1.296 -2.890 1.355", "H 1.262 0.500 2.280", "H 1.971 1.673 0.067", "H 3.732 0.054 0.308", "H 2.006 0.851 -2.573", "H 2.593 -1.271 -1.555", "H -1.904 1.272 1.744", "H -2.211 0.564 -2.788", "H 0.446 2.134 -2.304", "H 2.473 2.281 -2.956", "H -1.261 1.285 3.156", "H -1.347 -0.745 2.253", "H -0.629 3.077 1.123", "H 0.885 3.270 1.301"], "saddle 5": ["F -0.985 -0.902 -3.015", "Si -0.259 -1.443 -1.640", "F 0.537 -2.634 -2.572", "N -0.857 -2.651 -0.544", "Si -2.155 -2.464 0.542", "N -1.791 -1.302 1.924", "Si -0.081 -1.164 2.587", "N 0.914 -0.245 1.567", "Si 1.995 -0.779 0.345", "N 1.296 -0.629 -1.280", "O -1.071 2.262 -0.857", "P -1.961 1.079 -0.530", "O -2.591 1.084 0.836", "O -3.186 1.047 -1.579", "O -1.200 -0.268 -0.698", "O 1.191 1.818 -1.938", "O 2.953 3.008 -0.305", "O 0.635 2.710 1.349", "H -0.503 -3.599 -0.666", "H -3.412 -1.939 -0.017", "H -2.377 -3.752 1.231", "H -2.416 -1.545 2.708", "H -0.291 -0.516 3.894", "H 0.397 -2.553 2.689", "H 0.773 0.781 1.594", "H 3.215 0.057 0.329", "H 2.327 -2.194 0.613", "H 1.255 0.716 -1.640", "H 2.000 -0.986 -1.939", "H 3.708 2.433 -0.096", "H -2.911 1.134 -2.507", "H 0.279 2.087 -1.558", "H 1.878 2.304 -1.400", "H 3.339 3.866 -0.546", "H -2.115 -0.337 1.610", "H -0.013 2.631 0.615", "H 1.481 2.885 0.891"]}, "run_times": ["search by a learned potential (OrbMol-v2) plus a model of solvation (37 atoms): 1,431 s on 32 vCPUs (Intel Xeon).", "convergence of saddles, with the descents to their ends, by B3LYP-D4 in C-PCM water, in PySCF, 14 runs (37 atoms): 802 to 1,990 s each on 16 vCPUs (AMD EPYC, Intel Xeon).", "relaxation of the lowest candidates by B3LYP-D4 in C-PCM water, in PySCF, 6 runs (28 to 37 atoms): 577 to 1,370 s each on 16 vCPUs (AMD EPYC).", "vibrations by B3LYP-D4 in C-PCM water, in PySCF, 21 runs (28 to 37 atoms): 878 to 1,851 s each on 32 vCPUs (AMD EPYC, Intel Xeon).", "def2-TZVPD single points in PySCF, in four functionals in SMD water, and in ωB97M-V also in C-PCM and a vacuum, 15 runs (37 atoms): 801 to 1,129 s each on 16 vCPUs (AMD EPYC, Intel Xeon).", "search by a learned potential (OrbMol-v2) plus a model of solvation, 3 runs (17 to 28 atoms): 161 to 736 s each on 16 vCPUs (AMD EPYC, Intel Xeon).", "relaxation of the lowest candidates by B3LYP-D4 in C-PCM water, in PySCF (20 atoms): 271 s on 8 vCPUs (AMD EPYC).", "vibrations by B3LYP-D4 in C-PCM water, in PySCF, 2 runs (17 to 20 atoms): 212 to 502 s each on 16 vCPUs (AMD EPYC).", "relaxation of the lowest candidates by B3LYP-D4 in C-PCM water, in PySCF, 2 runs (8 to 17 atoms): 66 to 276 s each on 4 vCPUs (AMD EPYC).", "search by a learned potential (OrbMol-v2) plus a model of solvation (8 atoms): 161 s on 4 vCPUs (AMD EPYC).", "vibrations by B3LYP-D4 in C-PCM water, in PySCF (8 atoms): 79 s on 4 vCPUs (AMD EPYC).", "def2-TZVPD single points in PySCF, in four functionals in SMD water, and in ωB97M-V also in C-PCM and a vacuum, 3 runs (8 to 20 atoms): 177 to 521 s each on 4 vCPUs (AMD EPYC, Intel Xeon).", "def2-TZVPD single points in PySCF, in four functionals in SMD water, and in ωB97M-V also in C-PCM and a vacuum (28 atoms): 840 s on 8 vCPUs (AMD EPYC)."]}